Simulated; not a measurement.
{"formula": "LiZnAs", "space_group": "F-43m", "property": "Seebeck coefficient against doping and temperature", "of": {"carriers": "holes"}, "method": {"name": "Boltzmann equation at a constant relaxation time, on r²SCAN's bands with spin–orbit coupling", "program": "The DFT code and BoltzTraP2 26.3.1", "known_error": "In our only tests with gaps over 1 eV in r²SCAN, on three oxides and TiCoSb, whose gaps reach 2.2 eV, it fell short of all 14 measured coefficients, typically by a third."}, "notes": ["BoltzTraP2 interpolated the bands from 118 k-points that symmetry leaves distinct, and misses further points near the edges by about 1 meV.", "Each mass is that of one parabolic band with as many holes and the same conductivity or Seebeck coefficient.", "While one sign of carrier conducts, the coefficient depends on how the relaxation time changes with energy, and not on its length. The second set of values has scattering in proportion to the density of states, which in doped crystals missed measurements by more, nearly always falling short, and sometimes had the wrong sign.", "Doping only moves the Fermi level in the static crystal's bands, which is crude at 10²¹ per cm³. Phonon drag and polarons are left out, and whether the crystal can be so doped or so heated isn't calculated.", "The remaining notes are on the crystal's structure and ground state.", "The gap in r²SCAN is typically 20 to 30% too narrow, by our tests."], "caution": "Some of these results are doubtful; see the notes after them.", "structure": {"cell": {"a": 5.905}, "sites": [["Li", "4a", 0, 0, 0], ["Zn", "4b", 0.5, 0.5, 0.5], ["As", "4c", 0.25, 0.25, 0.25]], "relaxed_in": "r²SCAN", "starting_structure": "a calculated one from the Materials Project"}, "values": {"net_doping_per_cm3": [1e+18, 1e+19, 1e+20, 1e+21], "seebeck_coefficient_microvolt_per_K": {"300 K": [437, 247, 105, 38], "600 K": [556, 360, 186, 73], "900 K": [627, 432, 246, 104]}, "seebeck_coefficient_with_scattering_by_density_of_states_microvolt_per_K": {"300 K": [366, 180, 52, 20], "600 K": [472, 277, 112, 38], "900 K": [519, 343, 164, 57]}, "conductivity_over_relaxation_time_1e18_per_ohm_m_s": {"300 K": [0.074, 0.72, 6.6, 58], "600 K": [0.067, 0.67, 6.4, 58], "900 K": [0.063, 0.63, 6.2, 57]}, "undoped_seebeck_coefficient_microvolt_per_K": {"600 K": -514, "900 K": -280}, "undoped_seebeck_coefficient_with_scattering_by_density_of_states_microvolt_per_K": {"600 K": -924, "900 K": -606}, "undoped_conductivity_over_relaxation_time_1e18_per_ohm_m_s": {"600 K": 5.5e-05, "900 K": 0.0042}, "undoped_carriers_of_each_sign_per_cm3": {"600 K": 190000000000000.0, "900 K": 2e+16}, "fermi_level_below_the_valence_band_top_eV": {"300 K": [-0.06, 0.0, 0.11, 0.37], "600 K": [-0.19, -0.07, 0.08, 0.36], "900 K": [-0.35, -0.17, 0.03, 0.34]}, "conductivity_mass_in_electron_masses": {"300 K": [0.38, 0.39, 0.43, 0.48], "600 K": [0.42, 0.42, 0.44, 0.49], "900 K": [0.44, 0.45, 0.46, 0.49]}, "seebeck_mass_in_electron_masses": {"300 K": [0.64, 0.66, 0.82, 1.3], "600 K": [0.81, 0.82, 0.92, 1.3], "900 K": [0.95, 0.96, 1.0, 1.3]}, "highest_power_factor_over_relaxation_time_1e10_W_per_m_K2_s": {"300 K": 8.4, "600 K": 31, "900 K": 62}, "doping_at_that_power_factor_per_cm3": {"300 K": 8e+20, "600 K": 9e+20, "900 K": 1e+21}, "seebeck_coefficient_at_that_power_factor_microvolt_per_K": {"300 K": 42, "600 K": 77, "900 K": 104}, "with_a_coefficient_of_at_least_100_microvolt_per_K": {"highest_power_factor_over_relaxation_time_1e10_W_per_m_K2_s": {"300 K": 7.3, "600 K": 30}, "doping_at_that_power_factor_per_cm3": {"300 K": 1e+20, "600 K": 5e+20}, "seebeck_coefficient_at_that_power_factor_microvolt_per_K": {"300 K": 102, "600 K": 102}}, "gap_of_these_bands_eV": 1.13}, "ground_state": {"method": "r²SCAN", "program": "dft", "energy_above_hull_meV_per_atom": 0, "magnetic_order": "none"}, "notes_on_the_results": {"notes": ["The bands have a gap of 1.13 eV, against a gap of 1.22 eV without spin–orbit coupling.", "Within 0.3 eV of their top, the valence bands have maxima at Γ (one valley, shared by 2 bands) and at Γ (one valley, 0.28 eV lower).", "The undoped values hang on the gap, and the coefficient above all on the assumption that electrons and holes have the same relaxation time. At 600 and 900 K they hold only for a perfect crystal, since a real one's defects can outnumber so few carriers. At 600 K the coefficient can be tens of μV/K off, since the sums count no state over 18 kT from the Fermi level. At 300 K the gap is too wide for the sums to give them.", "The highest power factor is sought among the dopings of 10¹⁷ to 10²¹ per cm³ that give the coefficient the carriers' own sign, and leave the Fermi level within 0.5 eV of the gap. At 900 K it is still rising at one of those limits. At 300 and 600 K its coefficient is under 100 μV/K in size, so the carriers' own conduction of heat would leave a poor thermoelectric.", "The remaining notes are on the crystal's structure and ground state.", "Learned potentials relaxed some other structures of this formula and put them higher, and DFT didn't calculate them, so one may still be lower."]}, "run_times": {"this_property": ["r²SCAN+SOC single point with band energies, 4 runs (3 atoms, 6×6×6 k-mesh): from 5 s (bands at 7 k-points) to 13 s (bands at 72 k-points) on 4 vCPUs, summing to 32 s.", "BoltzTraP2, band interpolation and Boltzmann transport (3 atoms, 8 bands, 118 irreducible k-points): 23 s on 4 vCPUs (AMD EPYC).", "BoltzTraP2, band interpolation and search for valleys (3 atoms, 8 bands, 118 irreducible k-points): 35 s on 4 vCPUs (AMD EPYC).", "Together these used 6.0 vCPU-minutes."]}}